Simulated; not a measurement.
{"formula": "FeSn4", "space_group": "P4/mmm", "property": "magnetic moments under pressure", "method": {"name": "r²SCAN, from cells of slightly less and more volume with the shape and atoms relaxed, at 0 K", "program": "dft", "known_error": "In our tests of r²SCAN on three strongly magnetic metals, the net moment's fall with pressure was within 12% of the measured one in two of them, but three times too small in YFe₂, and in 29 crystals whose d ln m/d ln V was 1 or more, another meta-GGA found no magnetic order in half, and typically differed by a factor of two in the rest."}, "notes": ["The values leave out spin–orbit coupling.", "The remaining notes are on the crystal's structure and ground state.", "r²SCAN puts the magnetic metals Cr, Fe and Co too low in energy beside many of their compounds, so one that has been made can seem unstable, most of all where that element is among its competing phases. r²SCAN puts grey tin, the reference for Sn, about 0.1 eV per atom too far below white tin, the metal (against the real difference in Mehl et al., arXiv:2010.07168). So a metal's formation energy can be about 0.1 eV too high for each Sn atom, as our fit to measured intermetallics also finds, with a wide scatter. That changes its energy above the hull only where elemental Sn is a competing phase.", "r²SCAN can give a metal moments that are too large, or that the real one lacks, and can choose the wrong order."], "caution": "The crystal's structure or ground state is in some doubt; see the notes after the results.", "values": {"log_moment_slope_with_log_volume": 0.81, "hydrostatic_bulk_modulus_GPa": 60.7}, "structure": {"cell": {"a": 6.23, "c": 3.113}, "sites": [["Fe", "1a", 0, 0, 0], ["Sn", "4k", 0.261, 0.261, 0.5]], "relaxed_in": "r²SCAN", "starting_structure": "a calculated one from the Alexandria database"}, "ground_state": {"method": "r²SCAN", "program": "dft", "energy_above_hull_meV_per_atom": 136, "magnetic_order": "antiferromagnetic"}, "notes_on_the_results": {"notes": ["With 2% less and more volume (steps of 0.02 in ln V), and the shape and atoms relaxed, in the same magnetic order, the pressure changes by +1.27 and −1.16 GPa, which is a bulk modulus of 60.7 GPa. Each 1% of volume changes a by 0.32% and c by 0.35%.", "The integral of the spin density's size, which is 0.64 μB per atom, changes by −1.72% when squeezed and by +1.53% when stretched, so d ln m/d ln V is 0.81.", "The remaining notes are on the crystal's structure and ground state.", "The crystal's relaxation moved far from the starting structure.", "The crystal's relaxation began in space group P4/mcc with 10 atoms in the primitive cell, and ended within 0.03 Å of the higher symmetry of space group P4/mmm."]}, "run_times": {"this_property": ["r²SCAN relaxation in a fixed cell, 5 runs (10 atoms, 360 k-points, spin-polarised): from 28 s (1 step) to 68 s (2 steps) on 16 vCPUs (AMD EPYC), summing to 3.5 min."]}}